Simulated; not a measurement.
{"formula": "YWN3", "space_group": "Cmcm", "property": "band gap", "method": {"name": "HSE06, without phonons or spin–orbit coupling, but for the values that name the coupling", "program": "dft", "known_error": "In our tests on 150 semiconductors to which it gave 1 to 4 eV, HSE06 missed the measured gap by 0.3 eV on average, and was up to about 1 eV too narrow in ionic ones."}, "notes": ["HSE06's band edges were sought on its k-mesh, at points where the ground state's bands lie at or near their edges, and where its own levels pointed to a narrower gap. So a place that symmetry doesn't fix is usually taken from those bands, and is only rough.", "The change that spin–orbit coupling makes to the gap is from HSE06 made self-consistent with it.", "Coordinates of k are in the reciprocal axes of the conventional cell."], "caution": "The crystal's structure or ground state is in some doubt; see the notes after the results.", "values": {"band_gap_eV": 2.11, "gap_type": "indirect", "valence_top_at": "Γ", "conduction_bottom_at": "near k = (0.51, 0, 0)", "least_direct_gap_eV": 2.52, "least_direct_gap_at": "zone-boundary point k = (0, 1, 0)", "band_gap_with_spin_orbit_eV": 2.08, "least_direct_gap_with_spin_orbit_eV": 2.54}, "structure": {"cell": {"a": 3.434, "b": 13.166, "c": 6.029}, "sites": [["Y", "4c", 0, 0.1846, 0.25], ["W", "4c", 0, 0.429, 0.25], ["N", "4c", 0, 0.9965, 0.25], ["N", "8f", 0, 0.3404, 0.0186]], "relaxed_in": "r²SCAN", "starting_structure": "a calculated one from the Materials Project"}, "ground_state": {"method": "r²SCAN", "program": "dft", "energy_above_hull_meV_per_atom": 28, "band_gap_eV": 1.46, "band_gap_with_spin_orbit_eV": 1.43, "magnetic_order": "none"}, "notes_on_the_results": {"notes": ["The remaining notes are on the crystal's structure and ground state.", "The crystal lies 28 meV per atom above another structure of this formula, one from our own calculations in space group Pnma."]}, "run_times": {"this_property": ["HSE06 single point with band energies, 2 runs (10 atoms, bands at 1 k-point): 13 s (36 k-points) and 22 s (144 k-points) on 16 vCPUs (AMD EPYC).", "HSE06+SOC single point with band energies (10 atoms, 36 k-points, bands at 1 k-point): 55 s on 16 vCPUs (AMD EPYC).", "Together these used 24 vCPU-minutes."]}}